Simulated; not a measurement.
{"formula": "PtOF2", "space_group": "Pca2_1", "property": "Seebeck coefficient against doping and temperature", "of": {"carriers": "holes"}, "method": {"name": "Boltzmann equation at a constant relaxation time, on r²SCAN's bands with spin–orbit coupling and without rVV10", "program": "The DFT code and BoltzTraP2 26.3.1", "known_error": "In our tests on 18 doped crystals with gaps under 1 eV in r²SCAN, it missed 76 measured coefficients by 24 μV/K in the median, and nine in ten by under 100."}, "notes": ["BoltzTraP2 interpolated the bands from 129 k-points that symmetry leaves distinct, and misses further points near the edges by about 1 meV.", "Each mass is that of one parabolic band with as many holes and the same conductivity or Seebeck coefficient. Those are of the holes alone, and count the undoped crystal's own among them.", "While one sign of carrier conducts, the coefficient depends on how the relaxation time changes with energy, and not on its length. The second set of values has scattering in proportion to the density of states, which in doped crystals missed measurements by more, nearly always falling short, and sometimes had the wrong sign.", "Doping only moves the Fermi level in the static crystal's bands, which is crude at 10²¹ per cm³. Phonon drag and polarons are left out, and whether the crystal can be so doped or so heated isn't calculated.", "The remaining notes are on the crystal's structure and ground state.", "With spin–orbit coupling a gap in r²SCAN+rVV10 is usually too narrow, so it needn't be nearer the real one than the gap without."], "caution": "Some of these results are doubtful; see the notes after them.", "values": {"net_doping_per_cm3": [1e+18, 1e+19, 1e+20, 1e+21], "seebeck_coefficient_microvolt_per_K": {"300 K": [709, 511, 314, 128], "600 K": [641, 576, 380, 184], "900 K": [-330, 102, 404, 218]}, "seebeck_coefficient_with_scattering_by_density_of_states_microvolt_per_K": {"300 K": [664, 466, 271, 90], "600 K": [315, 535, 343, 150], "900 K": [-468, -259, 348, 188]}, "seebeck_coefficient_by_axis_microvolt_per_K": {"a": {"300 K": [713, 515, 318, 134], "600 K": [628, 587, 391, 196], "900 K": [-353, 74, 416, 232]}, "b": {"300 K": [663, 465, 270, 114], "600 K": [393, 573, 381, 199], "900 K": [-414, -122, 410, 242]}, "c": {"300 K": [710, 512, 314, 125], "600 K": [667, 569, 372, 174], "900 K": [-295, 150, 394, 205]}}, "conductivity_over_relaxation_time_1e18_per_ohm_m_s": {"300 K": [0.0045, 0.045, 0.45, 4.0], "600 K": [0.0037, 0.034, 0.33, 3.0], "900 K": [0.056, 0.048, 0.26, 2.3]}, "conductivity_over_relaxation_time_by_axis_1e18_per_ohm_m_s": {"a": {"300 K": [0.0051, 0.051, 0.51, 4.6], "600 K": [0.0045, 0.04, 0.4, 3.7], "900 K": [0.078, 0.065, 0.33, 3.0]}, "b": {"300 K": [0.00053, 0.0053, 0.05, 0.32], "600 K": [0.00042, 0.0032, 0.032, 0.28], "900 K": [0.012, 0.0075, 0.026, 0.24]}, "c": {"300 K": [0.0079, 0.079, 0.78, 7.0], "600 K": [0.0062, 0.057, 0.57, 5.1], "900 K": [0.078, 0.073, 0.41, 3.7]}}, "undoped_seebeck_coefficient_microvolt_per_K": {"600 K": -453, "900 K": -368}, "undoped_seebeck_coefficient_with_scattering_by_density_of_states_microvolt_per_K": {"600 K": -679, "900 K": -475}, "undoped_seebeck_coefficient_by_axis_microvolt_per_K": {"a": {"600 K": -503, "900 K": -389}, "b": {"600 K": -652, "900 K": -429}, "c": {"600 K": -360, "900 K": -339}}, "undoped_conductivity_over_relaxation_time_1e18_per_ohm_m_s": {"600 K": 0.0023, "900 K": 0.06}, "undoped_conductivity_over_relaxation_time_by_axis_1e18_per_ohm_m_s": {"a": {"600 K": 0.0032, "900 K": 0.083}, "b": {"600 K": 0.00067, "900 K": 0.013}, "c": {"600 K": 0.0032, "900 K": 0.083}}, "undoped_carriers_of_each_sign_per_cm3": {"600 K": 1.5e+17, "900 K": 4.5e+18}, "fermi_level_below_the_valence_band_top_eV": {"300 K": [-0.15, -0.1, -0.03, 0.05], "600 K": [-0.36, -0.25, -0.13, 0.01], "900 K": [-0.47, -0.4, -0.24, -0.05]}, "conductivity_mass_in_electron_masses": {"300 K": [6.2, 6.2, 6.3, 7.1], "600 K": [8.4, 8.4, 8.5, 9.3], "900 K": [11, 11, 11, 12]}, "seebeck_mass_in_electron_masses": {"300 K": [5.3, 5.3, 5.3, 4.9], "600 K": [4.5, 4.5, 4.4, 4.2], "900 K": [3.9, 3.9, 3.9, 3.7]}, "highest_power_factor_over_relaxation_time_1e10_W_per_m_K2_s": {"300 K": 7.0, "600 K": 10, "900 K": 11}, "doping_at_that_power_factor_per_cm3": {"300 K": 6e+20, "600 K": 1e+21, "900 K": 1e+21}, "seebeck_coefficient_at_that_power_factor_microvolt_per_K": {"300 K": 169, "600 K": 187, "900 K": 218}, "gap_of_these_bands_eV": 0.84}, "structure": {"cell": {"a": 4.895, "b": 7.478, "c": 4.938}, "sites": [["Pt", "4a", 0.007, 0.1625, 0], ["O", "4a", 0.1461, 0.0721, 0.3508], ["F", "4a", 0.1541, 0.3816, 0.1218], ["F", "4a", 0.1644, 0.7339, 0.1675]], "relaxed_in": "r²SCAN+rVV10", "starting_structure": "a calculated one from the Open Quantum Materials Database"}, "ground_state": {"method": "r²SCAN+rVV10", "program": "dft", "energy_above_hull_meV_per_atom": 40, "magnetic_order": "none"}, "notes_on_the_results": {"notes": ["The undoped crystal's own electrons and holes change the coefficient by 10 μV/K or more up to 10¹⁸ per cm³ at 600 K and up to 10²⁰ at 900 K, and the second set's often at heavier doping and lower temperature too. Those values, of which some even have their sign reversed, hang on the gap, and on giving electrons and holes the same relaxation time. r²SCAN usually makes a gap too narrow. HSE06 gives these bands a gap of 2.24 eV.", "The holes are so heavy that they may hop rather than move in bands, which the calculation assumes.", "The bands have a gap of 0.84 eV, against a gap of 1.03 eV without spin–orbit coupling.", "Within 0.3 eV of their top, the valence bands have maxima at a point near k = (0.5, 0.46, 0.42) (one valley, in one spin–orbit branch), at the zone-boundary point k = (0.5, 0.5, 0.5) (one valley, in one spin–orbit branch, 0.01 eV lower), at the zone-boundary point k = (0, 0.5, 0) (one valley, in one spin–orbit branch, 0.15 eV lower), at a point near k = (0.17, 0.44, 0.21) (2 valleys, in one spin–orbit branch, 0.25 eV lower) and further off at other points. Here k is in the reciprocal axes of the conventional cell. Valleys with a barrier of under 15 meV between them count as one. Where the coupling parts the spins, a valley that is named for a point may lie beside it.", "The undoped values hang on the gap, and the coefficient above all on the assumption that electrons and holes have the same relaxation time. At 300 K the gap is too wide for the sums to give them.", "The values without an axis are for grains of all orientations side by side. It can conduct under 5% as well along b as it does at best, so the coefficient there is of little use, and a few carriers of the other sign can set it.", "The highest power factor is sought among the dopings of 10¹⁷ to 10²¹ per cm³ that give the coefficient the carriers' own sign, and leave the Fermi level within 0.5 eV of the gap. At 900 K it is still rising at one of those limits.", "The remaining notes are on the crystal's structure and ground state.", "In our tests on compounds of Rh, Ir, Pd, Pt or Au with oxygen or a halogen, so narrow a gap in r²SCAN+rVV10 was typically 45 to 65% narrower than HSE06's, which may itself be too wide."]}, "run_times": {"this_property": ["r²SCAN single point, 2 runs (16 atoms): 10 s (75 k-points) and 19 s (216 k-points) on 4 vCPUs (AMD EPYC).", "r²SCAN single point with band energies (16 atoms, 75 k-points, bands at 95 k-points): 14 s on 16 vCPUs (AMD EPYC).", "r²SCAN single point with band energies (16 atoms, 75 k-points, bands at 28 k-points): 15 s on 4 vCPUs (AMD EPYC).", "r²SCAN+SOC single point with band energies, 2 runs (16 atoms, 75 k-points): 35 s (bands at 50 k-points) and 92 s (bands at 119 k-points) on 16 vCPUs (Intel Xeon).", "BoltzTraP2, band interpolation and Boltzmann transport (16 atoms, 20 bands, 129 irreducible k-points): 5 s on 4 vCPUs (AMD EPYC).", "BoltzTraP2, band interpolation and search for valleys (16 atoms, 20 bands, 129 irreducible k-points): 2 s on 4 vCPUs (AMD EPYC).", "Together these used 41 vCPU-minutes."]}}